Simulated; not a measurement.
{"formula": "SrPb2O2Br2", "space_group": "C2/m", "property": "one free layer's structure and bands, and the energy to peel it off the crystal", "method": {"name": "r²SCAN+rVV10, with HSE06 for the gap that is marked so", "program": "dft", "known_error": "In our tests its exfoliation energies lay within the wide scatter of measurements for three crystals and 35% under the one measurement for a fourth, the gaps of 11 monolayers were on average a fifth narrower than tunnelling spectra give on a substrate (which itself narrows them), and the ionisation energies of three dichalcogenides were within 0.15 eV of the usual values on a substrate, so that with the narrow gaps their affinities came out 0.4 to 0.6 eV too large, while wide-gap BN's ionisation energy was 1.5 eV too small. Those tests were all without HSE06."}, "notes": ["Here k is in the reciprocal vectors of the layer's cell.", "The layer's other figures leave out spin–orbit coupling.", "The layer was relaxed with about 14 Å of vacuum between its images, keeping its symmetry, and wasn't tested for distortions or unstable vibrations. Its cell is converged to about 0.3% by its stress, with any steps made between relaxations in fixed cells.", "The space group and the ground state are the bulk crystal's, as are the sizes of the errors in the later notes, though their warnings about the method hold for the layer too.", "The remaining notes are on the crystal's structure and ground state.", "The gap in r²SCAN+rVV10 is typically 20 to 30% too narrow, by our tests.", "With spin–orbit coupling a gap in r²SCAN+rVV10 is usually too narrow, so it needn't be nearer the real one than the gap without."], "caution": "Some of these results are doubtful; see the notes after them.", "values": {"exfoliation_energy_meV_per_Å2": 20.0, "exfoliation_energy_meV_per_atom": 76, "layer_band_gap_eV": 3.42, "layer_gap_is_direct": true, "layer_valence_top_at": "k = (0, 0.5)", "layer_conduction_bottom_at": "k = (0, 0.5)", "layer_band_gap_hse06_eV": 3.97, "layer_band_gap_with_spin_orbit_eV": 3.22, "layer_ionisation_energy_eV": 6.49, "layer_electron_affinity_eV": 3.07, "layer_magnetic_order": "none", "layer_thickness_between_outermost_nuclei_Å": 4.31, "layer_strain_when_freed_percent": {"least": -0.6, "greatest": 0.2}, "layer_spacing_in_the_crystal_Å": 6.66, "shortest_contact_between_layers_Å": 3.71}, "structure": {"free_layer": {"layer_group_in_its_standard_setting": "c2/m11", "cell": {"a": 3.97, "b": 6.955, "gamma": 106.59}, "columns": ["element", "x", "y", "height_Å"], "atoms": [["Sr", 0.0, 0.0, 0.0], ["Pb", 0.7397, 0.4793, -1.485], ["Pb", 0.2603, 0.5207, 1.485], ["O", 0.1792, 0.3584, -0.465], ["O", 0.8208, 0.6416, 0.465], ["Br", 0.4487, 0.8975, -2.153], ["Br", 0.5513, 0.1025, 2.153]], "relaxed_in": "r²SCAN+rVV10"}, "bulk_crystal": {"cell": {"a": 13.413, "b": 3.963, "c": 8.385, "beta": 127.38}, "sites": [["Sr", "2a", 0, 0, 0], ["Pb", "4i", 0.1775, 0, 0.7768], ["O", "4i", 0.2039, 0, 0.0699], ["Br", "4i", 0.4237, 0, 0.6727]], "relaxed_in": "r²SCAN+rVV10", "starting_structure": "a calculated one from the Alexandria database"}}, "ground_state": {"method": "r²SCAN+rVV10", "program": "dft", "energy_above_hull_meV_per_atom": 21, "magnetic_order": "none"}, "notes_on_the_results": {"notes": ["Where the edges lie is less sure than the gap, since other valleys may come close.", "In HSE06, by the DFT code, at the same positions and without spin–orbit coupling, the layer's gap is 3.97 eV, direct or nearly so. The crystal's gap in HSE06 is 3.38 eV.", "In the DFT code's r²SCAN+rVV10, the layer's gap is 3.22 eV with spin–orbit coupling and 3.42 eV without.", "The shortest contact between the crystal's layers is Pb–Br, which may be partly a chemical bond, unlike those in the van der Waals crystals of our tests."]}, "run_times": {"this_property": ["r²SCAN+rVV10 single point, 13 runs (7 atoms): from 10 s (36 k-points, cell with vacuum) to 19 s (144 k-points) on 4 vCPUs (Intel Xeon), summing to 3.6 min.", "r²SCAN+rVV10 relaxation in a fixed cell, 4 runs (7 atoms, 36 k-points, cell with vacuum): from 7 s (5 steps) to 11 s (4 steps) on 16 vCPUs, summing to 40 s.", "r²SCAN+rVV10 single point with band energies, 2 runs (7 atoms, bands at 62 k-points, cell with vacuum): 9 s (24 k-points) and 17 s (36 k-points) on 16 vCPUs.", "r²SCAN+rVV10 single point with band energies, 2 runs (7 atoms, bands at 12 k-points, cell with vacuum): 15 s (36 k-points) and 15 s (24 k-points) on 4 vCPUs (Intel Xeon).", "HSE06 single point with band energies, 2 runs (7 atoms, bands at 3 k-points): 12 s (72 k-points) and 24 s (15 k-points, cell with vacuum) on 16 vCPUs (Intel Xeon).", "r²SCAN+rVV10+SOC single point with band energies, 2 runs (7 atoms, 15 k-points, cell with vacuum): 6 s (with a search for the band edges over many further k-points) and 10 s (bands at 9 k-points) on 16 vCPUs.", "Together these used 48 vCPU-minutes."]}}